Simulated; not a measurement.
{"subject": "Diffusion of one H adatom on bare TiN(100)", "series": ["Adatoms on bare TiN(100), in which the adatom changes", "H adatoms on bare faces of compounds and semiconductors, in which the substrate changes"], "substrate": "The cell has Ti₃₆N₃₆ and one adatom, in 8.96 × 8.96 Å at 90°, and is 21.9 Å high. The slab was cut from the bulk crystal, with 4 atomic layers. The lowest 2 are held at the bulk's places. Its lattice constants are r²SCAN+rVV10's. The clean slab was relaxed in each semilocal method, also from one random shake, which found nothing lower by over 0.02 eV.", "method": {"r²SCAN+rVV10": "Plane-wave PAW in the DFT code, with a cutoff of 510 eV (the middle of a smooth one), 4 × 4 k-points shifted off Γ, Gaussian smearing of 0.15 eV extrapolated to zero, and a dipole correction. Sites and saddles were run without spin, unless a test of each found a lower magnetic state. Each site and saddle is converged to 0.03 eV/Å on DFT's own forces, and each saddle's DFT curvature along its path is negative or nearly zero, unless a doubt says otherwise. Forces had an SCF tolerance of 1e-6 eV an atom, which is looser than the default. Each energy had the default, and the program's search for lower electronic states.", "rev-vdW-DF2": "Converged in the same way in the same cell, with a cutoff of 510 eV. Its points began at r²SCAN+rVV10's, and it had no search of its own for other sites or paths.", "RPBE": "Converged in the same way in the same cell, with a cutoff of 510 eV. Its points began at r²SCAN+rVV10's, and it had no search of its own for other sites or paths.", "search": "The learned potential PET-MAD-S v1.6.0, corrected to this case's 10 r²SCAN+rVV10 points, proposed the structures. From 6 unlike places it found 2 sites and traced 2 paths between sites. Exchange with the surface's atoms isn't covered. Every energy here is DFT's, but which sites a saddle joins, and the stability of each point in other directions, rest on that corrected potential.", "left_out": "The energies have no zero-point or thermal part, and no spin–orbit coupling. The cell is neutral, and the surface has no defects but those named."}, "known_errors": ["Against 87 measured barriers on flat faces, mostly of metals, r²SCAN+rVV10's median error is 26% (0.08 eV), more often too high than too low, which misses our mark of 20%. Between cases that share an adatom or a substrate and differ by over 0.1 eV, it has the right order in 169 of 186 pairs, with a mean error of 47% of the mean difference. The measurements have errors too, and those of different laboratories sometimes differ severalfold. Only 9 of them aren't on metals (Ge(001), Si(001), TiO2(110), graphene), and there the median error is 31% (0.09 eV), or 26% in PBEsol.", "Against 26 measured adsorption energies of metal atoms, nearly all on metals, r²SCAN+rVV10's median error is 26% (0.53 eV; always guessing the measured median gives 15%), and it binds too strongly in 21. That misses our mark of 10%.", "A harder search from other starts, begun on another potential, was made for 19 random cases of this sort (4 slower ones, on the less symmetric faces above all, had not ended, and may do worse). It changed 1 of 18 barriers by over 0.03 eV (+0.12 eV), and 3 more had a value in only one of the searches. Rearranged structures are only met by chance, and it met one over 0.1 eV below the usual search's lowest in 4 of those cases. In one its lowest site was 0.1 eV (3%) lower.", "Thicker or wider slabs of this sort weren't tried with an adatom."], "meanings": "An adsorption energy is from the clean slab and the free atom, and is negative where the atom binds. A barrier for hopping is the highest saddle on the lowest route that was found from the adatom's lowest site to a copy of it, less that site's energy. A structure counts as rearranged, and not as a site, if an atom of the slab has left its place, or if the adatom lies over 2 Å below where it would touch the slab from above (by covalent radii).", "doubts": ["Some of these results are doubtful; see the notes after them."], "energies_eV": {"barrier for hopping, in the easiest direction": {"r²SCAN+rVV10": 0.573, "rev-vdW-DF2": 0.487, "RPBE": 0.561}, "adsorption energy": {"r²SCAN+rVV10": -2.235, "rev-vdW-DF2": -2.175, "RPBE": -1.966}}, "agreement_between_methods": ["The barrier for hopping spans 0.086 eV among these 3 methods, or 16% of their mean size.", "The adsorption energy spans 0.269 eV among these 3 methods, or 13% of their mean size.", "They agree on the sign of each energy that more than one of them gives."], "rates_per_second": {"about": "At 25, 100, 250 and 400 °C, for crossing one copy of that saddle from the site that its barrier counts from, by transition-state theory with no tunnelling or recrossing. Every method takes r²SCAN+rVV10's prefactors, which treat the adatom alone, on a held slab, as a quantum harmonic oscillator. The prefactors haven't been checked against measurements, and an error of 0.1 eV in a barrier changes a rate 49-fold at 25 °C and 5.6-fold at 400 °C.", "hopping, in the easiest direction": {"prefactor": "3.1e13, 2.5e13, 2.0e13, 1.7e13 (from vibrations of 14.9, 14.9 and 45.8 THz at the site, and 25.2 and 28.5 THz across the saddle)", "r²SCAN+rVV10": "6.4e3, 4.5e5, 5.9e7, 8.9e8", "rev-vdW-DF2": "1.8e5, 6.5e6, 4.0e8, 3.9e9", "RPBE": "1.0e4, 6.5e5, 7.7e7, 1.1e9", "fastest_over_slowest": "28, 15, 6.7, 4.4"}}, "routes_in_r²SCAN+rVV10": {"barrier for hopping, in the easiest direction": "Routes of this height span the whole plane. On the corrected potential one of them has 1 move, of 3.0 Å, and advances by (3.0, 0.0) Å."}, "sites_and_saddles_in_r²SCAN+rVV10": {"lowest site": {"nearest_neighbours_A": "1 Ti at 1.76", "height_over_the_clean_slab's_outermost_atom_A": 1.84, "most_displaced_atom_of_the_slab": "Ti, by 0.23 Å", "adatom's_Bader_charge_e": -0.53, "adatom's_Hirshfeld_moment_muB": 0.0, "change_in_the_work_function_eV": 0.74, "atoms_around_the_adatom_A": "H 0.00 0.00 0.00; Ti 0.00 0.00 -1.76; N -1.50 1.50 -1.87; N -1.50 -1.50 -1.87; N 1.50 1.50 -1.87; N 1.50 -1.50 -1.87; Ti 0.00 2.98 -1.98; Ti -2.98 0.00 -1.98; Ti 0.00 -2.98 -1.98; Ti 2.99 0.00 -1.98; N 0.00 0.00 -3.99"}, "saddle of the hop": {"energy_over_the_lowest_site_eV": 0.573, "nearest_neighbours_A": "2 Ti at 2.08", "height_over_the_clean_slab's_outermost_atom_A": 1.51, "most_displaced_atom_of_the_slab": "Ti, by 0.16 Å", "adatom's_Bader_charge_e": -0.53, "adatom's_Hirshfeld_moment_muB": 0.0, "change_in_the_work_function_eV": 0.54, "adatom's_rough_share_of_the_motion_along_the_path": 0.87, "atoms_around_the_adatom_A": "H 0.00 0.00 0.00; Ti 1.41 0.00 -1.53; Ti -1.41 0.00 -1.53; N 0.00 1.58 -1.64; N 0.00 -1.58 -1.64; N 2.98 1.50 -1.50; N 2.98 -1.50 -1.50; N -2.98 1.50 -1.50; N -2.98 -1.50 -1.50; Ti 1.50 2.99 -1.68; Ti -1.50 2.99 -1.68; Ti 1.50 -2.99 -1.68; Ti -1.50 -2.99 -1.68; N 1.49 0.00 -3.62; N -1.49 0.00 -3.62; Ti 0.00 1.48 -3.69; Ti 0.00 -1.48 -3.69"}}, "clean_surface": {"work_function_eV": {"r²SCAN+rVV10": 2.79, "rev-vdW-DF2": 3.18, "RPBE": 2.71}, "top_layer's_d_band_centre_from_the_Fermi_level_eV": {"r²SCAN+rVV10": {"Ti": 0.83}}}, "free_atom": {"moment_muB": {"r²SCAN+rVV10": 1.0, "rev-vdW-DF2": 1.0, "RPBE": 1.0}}, "notes_on_the_results": {"doubts": ["For the saddle of the hop and clean slab, the program warned in r²SCAN+rVV10 that it couldn't rule out a lower magnetic state.", "For the lowest site, the program warned in RPBE that some electron density remains in the middle of the vacuum."]}, "run_times": ["r²SCAN+rVV10 relaxation of a clean slab (72 atoms): 568 s on 16 vCPUs (AMD EPYC).", "search for sites and paths on the learned potential PET-MAD-S v1.6.0 (73 atoms): 52 s on 8 vCPUs (Intel Xeon).", "r²SCAN+rVV10 single points that steer the search in the DFT code, 2 runs (73 atoms): 145 to 250 s each on 16 vCPUs (AMD EPYC, Intel Xeon).", "search for sites and paths on the learned potential PET-MAD-S v1.6.0, corrected to the DFT points so far, 2 runs (73 atoms): 172 to 195 s each on 8 vCPUs (AMD EPYC).", "r²SCAN+rVV10 points that settle a minimum, and its search for lower states, in the DFT code (73 atoms): 683 s on 16 vCPUs (AMD EPYC).", "r²SCAN+rVV10 points that settle a saddle, and its search for lower states, in the DFT code (73 atoms): 1,177 s on 16 vCPUs (Intel Xeon 6975P-C).", "r²SCAN+rVV10 single point of a clean slab, with the search for lower states, in the DFT code (72 atoms): 603 s on 16 vCPUs (AMD EPYC).", "r²SCAN+rVV10 states of a free atom in the DFT code (1 atoms): 43 s on 8 vCPUs (AMD EPYC).", "r²SCAN+rVV10 single points for the adatom's vibrations in the DFT code, 2 runs (73 atoms): 283 to 355 s each on 16 vCPUs (Intel Xeon, Intel Xeon 6975P-C).", "rev-vdW-DF2 relaxation of a clean slab, 2 runs (72 atoms): 22 to 269 s each on 16 vCPUs (AMD EPYC).", "rev-vdW-DF2 single point of a clean slab, with the search for lower states, in the DFT code (72 atoms): 230 s on 16 vCPUs (AMD EPYC).", "rev-vdW-DF2 states of a free atom in the DFT code (1 atoms): 23 s on 8 vCPUs (AMD EPYC).", "rev-vdW-DF2 points that settle a minimum, and its search for lower states, in the DFT code (73 atoms): 310 s on 16 vCPUs (Intel Xeon 6975P-C).", "rev-vdW-DF2 points that settle a saddle, and its search for lower states, in the DFT code (73 atoms): 396 s on 16 vCPUs (Intel Xeon 6975P-C).", "RPBE relaxation of a clean slab, 2 runs (72 atoms): 26 to 219 s each on 16 vCPUs (AMD EPYC).", "RPBE single point of a clean slab, with the search for lower states, in the DFT code (72 atoms): 207 s on 16 vCPUs (AMD EPYC).", "RPBE states of a free atom in the DFT code (1 atoms): 10 s on 8 vCPUs (AMD EPYC).", "RPBE points that settle a minimum, and its search for lower states, in the DFT code (73 atoms): 578 s on 16 vCPUs (Intel Xeon).", "RPBE points that settle a saddle, and its search for lower states, in the DFT code (73 atoms): 229 s on 16 vCPUs (AMD EPYC)."]}